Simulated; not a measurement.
{"formula": "DyOs2Si2", "space_group": "I4/mmm", "property": "surface energy and work function", "of": {"face": "(0 0 1)", "terminations": ["Si, with 2 Os at 1.16 Å beneath it as cut", "Dy, with Si at 1.24 Å beneath it as cut"]}, "method": {"name": "r²SCAN on a slab", "program": "our DFT code", "known_error": "In our r²SCAN tests, work functions were 0.2 eV too low on average and up to 0.7 (37 faces of 16 crystals), and five elements' mean surface energies within 21% of measurement; compounds' are untested."}, "notes": ["The surface stress is rough: in our test on one face of a metal, it went from 0.8 to 1.9 N/m with the mesh and the thickness.", "The cut breaks 23.1 Dy–Os (3.18 Å), 23.1 Dy–Si (3.19 Å) and 5.8 Si–Si (2.48 Å) bonds per nm², for the two new faces together.", "The slab's two sides differ, so its energy and stress are their means, and any pair of numbers is in the order of the terminations.", "The slab is bare and stoichiometric. A learned potential (PET-OMat) chose its cut and starting positions, from which r²SCAN relaxed it, with its middle held. A reconstruction may have been missed, and no other thickness was tried.", "The values leave out spin–orbit coupling.", "The remaining notes are on the crystal's structure and ground state.", "Dy is calculated as trivalent, with its 4f electrons held in the core, so their moment and levels are left out. Its PAW file is pslibrary's, regenerated with an added f projector that was set by agreement with VASP.", "The ground state's values with spin–orbit coupling are our DFT code's without it, plus the changes that VASP finds in r²SCAN, since our DFT code can't add it with our PAW files that hold 4f electrons in the core."], "values": {"mean_surface_energy_J_per_m2": 1.77, "work_function_eV": [4.96, 2.6], "mean_tensile_surface_stress_averaged_over_directions_N_per_m": 0.2, "outer_atoms_move_out_from_slab_middle_A": [{"Si": -0.1}, {"Dy": -0.34}]}, "structure": {"cell": {"a": 4.157, "c": 9.605}, "sites": [["Dy", "2a", 0, 0, 0], ["Os", "4d", 0, 0.5, 0.25], ["Si", "4e", 0, 0, 0.3711]], "relaxed_in": "r²SCAN", "starting_structure": "a calculated one from the Materials Project", "slab": {"atoms": 15, "thickness_A": 14.4, "surface_cell": {"a": 4.16, "b": 4.16, "gamma": 90.0}}}, "ground_state": {"method": "r²SCAN", "program": "our DFT code", "energy_above_hull_meV_per_atom": 0, "magnetic_order_without_4f_moments": "none"}, "notes_on_the_results": {"notes": ["Another cut of this face gives 1.71 J/m²."]}, "run_times": {"this_property": ["The learned potential PET-OMat, first guess at the structure, which DFT may not use (5 atoms): 14 s on 4 vCPUs (AMD EPYC).", "The learned potential PET-OMat, screening and relaxations of candidate slabs, 3 runs (at most 112 atoms): from 25 s (1 face) to 1.7 min (12 faces) on 16 vCPUs, summing to 2.8 min.", "Our DFT code, r²SCAN relaxation in a fixed cell, 5 runs (cell with vacuum): from 28 s (20 atoms, 81 k-points, 5 steps) to 95 s (30 atoms, 45 k-points, 6 steps) on 16 vCPUs, summing to 5.3 min.", "Our DFT code, r²SCAN single point, 4 runs: from 31 s to 54 s (both of those: 5 atoms, 2,366 k-points) on 4 vCPUs (Intel Xeon), summing to 2.8 min.", "Our DFT code, r²SCAN single point, 6 runs: from 25 s (10 atoms, 1,400 k-points) to 1.9 min (30 atoms, 91 k-points, cell with vacuum) on 16 vCPUs, summing to 6.8 min.", "Together these used 4.2 vCPU-hours.", "These runs were for 5 cuts of its faces together."]}}